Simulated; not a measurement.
{"formula": "CaNiTi(PO4)3", "space_group": "R3c", "property": "plasma frequency and Fermi velocity", "method": {"name": "r²SCAN+U (U = 2.4 eV on Ni and 1.4 eV on Ti)", "program": "The DFT code and BoltzTraP2 26.3.1", "known_error": "In our tests on 28 metals, its plasma frequencies missed the measured ones by 13% in the median and were mostly too high, most of all in the magnets Fe and FeSn, at 1.7 and 2.6 times the measured."}, "notes": ["BoltzTraP2 interpolated the bands from 8672 irreducible k-points. The sums over the Fermi surface are at 300 K, without spin–orbit coupling. The plasma frequency is Drude's, unscreened. All electrons are taken to have one mean free path λ, which isn't calculated. Correlations that make electrons heavier are left out.", "These figures depend on the U, and this method can leave a real Mott insulator metallic.", "These are the figures of the magnetic order that is given, and can change much with that order.", "The remaining notes are on the crystal's structure and ground state.", "r²SCAN+U can choose the wrong magnetic order, or give one to a crystal that really has none."], "caution": "Some of these results are doubtful; see the notes after them.", "values": {"plasma_frequency_eV": 0.97, "rms_fermi_velocity_1e5_m_per_s": 2.53, "resistivity_times_mean_free_path_1e-16_ohm_m2": 142, "lowest_plasma_frequency_eV": 0.89, "highest_plasma_frequency_eV": 1.11, "resistivity_times_mean_free_path_along_best_axis_1e-16_ohm_m2": 116, "resistivity_times_mean_free_path_along_worst_axis_1e-16_ohm_m2": 160, "spin_polarisation_of_current_percent": 100}, "structure": {"cell": {"a": 8.522, "c": 21.674}, "sites": [["Ca", "6a", 0, 0, -0.0005], ["Ni", "6a", 0, 0, 0.1426], ["Ti", "6a", 0, 0, 0.3507], ["P", "18b", 0.0441, 0.3791, 0.4127], ["O", "18b", 0.0275, 0.2087, 0.6873], ["O", "18b", 0.0304, 0.1909, 0.4125], ["O", "18b", 0.1541, 0.4722, 0.4714], ["O", "18b", 0.1682, 0.4792, 0.7483]], "relaxed_in": "r²SCAN+U (U = 2.4 eV on Ni and 1.4 eV on Ti)", "starting_structure": "a calculated one from the Materials Project"}, "ground_state": {"method": "r²SCAN+U", "program": "dft", "energy_above_hull_meV_per_atom": 64, "magnetic_order": "ferromagnetic"}, "notes_on_the_results": {"notes": ["The plasma frequency is 0.89 eV in the ab plane and 1.11 along c, with a root mean square of 0.97.", "The resistivity times λ is 160 × 10⁻¹⁶ Ω m² in the ab plane and 116 along c, with a harmonic mean of 142.", "The mean plasma frequency is 0.97 eV for the majority spin and 0.00 eV for the minority spin, which add in squares. In these sums the two spins have 0.07 and 0.00 states per eV and atom. With one relaxation time, the current's spin polarisation is 100%, in favour of the majority spin.", "In this method it has few carriers, whose number rests on a slight overlap of the bands, so these figures are only rough.", "The remaining notes are on the crystal's structure and ground state.", "The gap depends on the magnetic order: on the k-points of the final runs in r²SCAN+U, an order with opposed spins at +5.3 meV per Ni has a gap of about 0.5 eV, where the given order has none.", "The crystal comes out as a metal with its U, which suits insulators: a U favours moments, and an order of charges or orbitals that would open a gap can be missed."]}, "run_times": {"this_property": ["r²SCAN+U single point with band energies, 47 runs (36 atoms, 6×6×6 k-mesh, spin-polarised): from 79 s (bands at 32 k-points) to 5.2 min (bands at 334 k-points) on 16 vCPUs (AMD EPYC), summing to 2.8 h.", "BoltzTraP2, band interpolation and Boltzmann transport, 6 runs (36 atoms, 8 bands): from 2 s (146 irreducible k-points) to 77 s (3,009 irreducible k-points) on 4 vCPUs (AMD EPYC), summing to 1.7 min.", "BoltzTraP2, band interpolation and Boltzmann transport (36 atoms, 8 bands, 8,672 irreducible k-points): 5.4 min on 32 vCPUs (AMD EPYC).", "Together these used 48 vCPU-hours."]}}